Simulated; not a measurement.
{"material": "amorphous SiO₂/largely crystalline HfO₂ with an oxide layer of 75% Mo and 25% In", "family": "dipole layers between amorphous silica and largely crystalline hafnia", "design": {"dopant": "Mo", "codopant": "In", "share": 25}, "added_cations_1e14_per_cm2": {"In": 1.81, "Mo": 5.44}, "method": "Learned potentials made this structure. NEP89 quenched the two films, and PET-MAD relaxed them, and then, with every mass set to 25 u, melted the middle of the stack at 5000 K, held it at 3200 K for 4.5 ps, cooled it to 1400 K in 9 ps and then to 100 K, and relaxed it. r²SCAN at 500 eV (PAW, Γ point, dipole correction) then relaxed it for up to 12 steps, towards 0.12 eV/Å. Atoms tagged 0 stayed where the potentials put them, and those tagged 2 moved as one body. The undoped stacks' and crystalline oxides' values were calculated beforehand in the DFT code, with the same PAW files. A threshold shift is the vacuum step of a blank, which is the same stack with a layer of HfO₂, less this stack's.", "check_against_measurements": "This method missed its check: for six elements, differences between mean shifts were 0.32 V off, where 0.25 was allowed and predicting no change gives 0.44. That supports a large change's direction, and not its size. The other quantities are unchecked. No measured shift was compared for In. No measured shift was compared for Mo.", "limits": "There is no silicon channel, gate metal or fixed charge, and the layer was put at the interface by hand. The potentials have no explicit long-range electrostatics. PET-MAD's energies favour large dipoles more than r²SCAN's do, so it probably exaggerates differences between layers. The slab's free faces can set its gap. The melt's height is fixed by an assumed volume for each oxide, which the added thickness mostly repeats.", "note": "This is one small glass. Its step scatters from glass to glass by 0.6 to 1.2 V, depending on the layer, so only the mean of many is a prediction. A state's shares are as the DFT code divides it among the atoms, and another division would give other shares.", "zero_of_the_shifts": "The blank only adds HfO₂ to HfO₂, which should shift nothing, yet its vacuum step lies 0.26 ± 0.05 V from that of the stack with no layer, for an unknown cause. So the zero of these shifts is unsure by about that much, and those from the blank were mostly more negative than the measured ones.", "threshold_shift_of_all_cells_V": {"mean": -0.289, "standard_error": 0.073, "cells": 125, "mean_from_the_stack_with_no_layer": -0.028}, "r2SCAN": {"vacuum_step_hafnia_less_silica_eV": -0.844, "slab_gap_eV": 2.602, "highest_filled_state_shares": {"Si": 0.0, "O": 0.92, "Hf": 0.07, "Mo": 0.0, "In": 0.0}, "lowest_empty_state_shares": {"Si": 0.0, "O": 0.38, "Hf": 0.03, "Mo": 0.56, "In": 0.03}, "threshold_shift_V": -0.56, "largest_force_left_eV_per_angstrom": 1.476, "dopants": {"In": {"effective_coordination_number": 5.77, "oxygen_bond_angstrom": 2.175, "share_of_its_oxygens_on_Si": 0.0, "share_of_its_oxygens_on_Hf": 0.91}, "Mo": {"effective_coordination_number": 3.98, "oxygen_bond_angstrom": 1.777, "share_of_its_oxygens_on_Si": 0.09, "share_of_its_oxygens_on_Hf": 0.52}}, "Si_O_Si_bridges": 47, "oxygens_on_one_Si": 2, "O_O_bonds": 0}, "structure_from_the_learned_potentials": {"cell_angstrom": [10.5, 10.5, 30.0], "elements": "Si O Si O O Si Si O Si O O O O Si O Si O O O O Si O Si O O Si Si Si O O O O Si O O Si O O O Si O O O Si O Si O O O O O O O Si Si O O O O O O O Si Si Si O Si O O Si O O O Hf O O O Hf Hf O Hf O O O O O O O O O O Hf O O O Hf O O O Hf O O O O O Hf O O O Hf O Hf O Hf Hf O Hf O O O O O Hf Hf O Hf Hf O O O Hf O Hf Hf O O Hf O O O Hf O Hf Hf Mo O Mo O O In O O O O Mo O O O O Mo O O O O O O In O O Mo O Mo O", "tags": "00001100011011111111101000011110101011010100110101001100111000000000110012211121221212212221111111212211222122122122121112221111221221122122211111111111111111111111111111111", "positions_angstrom": [[4.75, 7.036, 8.485], [2.42, 5.132, 5.739], [0.911, 1.338, 6.004], [9.968, 1.146, 5.235], [8.123, 0.545, 11.772], [7.193, 5.528, 9.159], [4.015, 5.354, 6.117], [6.361, 6.863, 8.695], [9.177, 10.267, 5.668], [10.228, 7.867, 9.706], [5.452, 0.846, 11.683], [8.077, 5.046, 7.838], [1.68, 3.455, 12.598], [4.113, 0.64, 10.791], [6.033, 4.619, 9.926], [0.185, 7.956, 11.292], [2.598, 4.266, 10.266], [10.104, 6.58, 11.915], [4.504, 0.777, 9.217], [2.082, 8.89, 9.164], [1.55, 4.784, 9.175], [4.184, 5.686, 7.726], [2.947, 8.41, 10.454], [8.884, 2.545, 7.95], [4.571, 6.675, 5.329], [6.017, 2.934, 6.092], [1.333, 4.062, 6.333], [6.894, 1.415, 11.232], [1.807, 7.809, 11.452], [6.09, 5.349, 12.617], [3.622, 9.664, 11.168], [9.097, 10.41, 7.308], [0.136, 2.959, 12.79], [2.568, 8.235, 5.348], [2.944, 1.707, 11.102], [8.727, 3.839, 6.977], [10.16, 9.401, 11.784], [7.005, 1.293, 9.605], [7.56, 3.459, 5.888], [9.64, 5.263, 11.057], [10.188, 4.301, 6.34], [6.937, 2.963, 11.707], [1.618, 2.688, 5.498], [0.97, 7.788, 8.701], [1.689, 6.34, 8.764], [9.671, 0.389, 11.335], [4.386, 8.223, 7.425], [0.017, 1.489, 12.155], [6.209, 0.022, 7.344], [9.821, 0.692, 9.74], [0.701, 8.116, 7.166], [10.209, 9.089, 5.148], [0.067, 4.712, 9.83], [2.876, 3.275, 11.508], [6.171, 10.5, 5.714], [0.667, 1.459, 7.604], [8.24, 5.697, 10.384], [4.385, 3.671, 11.948], [4.082, 7.359, 9.936], [5.818, 1.536, 5.253], [7.659, 10.104, 5.138], [1.819, 3.884, 7.854], [4.148, 8.184, 5.802], [5.887, 1.155, 8.454], [1.2, 8.951, 5.862], [4.926, 4.071, 5.7], [9.696, 1.158, 8.194], [5.078, 9.391, 5.213], [9.622, 4.03, 12.1], [5.876, 4.174, 11.495], [1.77, 10.483, 5.874], [5.759, 2.565, 7.663], [4.217, 4.209, 21.062], [4.339, 2.488, 24.438], [0.338, 9.492, 22.849], [6.623, 2.218, 19.209], [6.058, 4.212, 17.775], [5.504, 9.488, 20.805], [7.005, 7.738, 23.335], [1.483, 7.663, 21.208], [4.341, 5.987, 24.436], [3.196, 0.739, 24.859], [0.815, 7.786, 16.613], [5.638, 7.737, 24.807], [9.11, 2.421, 19.171], [0.341, 5.99, 22.849], [5.589, 9.491, 22.851], [6.802, 7.754, 21.205], [0.386, 4.238, 24.804], [8.115, 2.488, 23.046], [8.117, 5.989, 23.044], [1.766, 6.006, 16.996], [4.356, 7.871, 20.93], [3.343, 6.014, 13.479], [1.415, 2.603, 19.262], [0.129, 6.015, 20.762], [2.937, 1.236, 17.293], [1.526, 0.908, 21.163], [8.445, 4.239, 24.857], [2.775, 4.281, 19.599], [5.586, 2.49, 22.85], [3.197, 7.739, 24.858], [4.232, 0.578, 20.55], [9.416, 4.509, 20.371], [0.336, 2.487, 22.846], [9.59, 2.487, 24.434], [3.194, 4.239, 24.862], [6.8, 9.503, 19.264], [5.636, 4.237, 24.806], [9.593, 9.488, 24.437], [6.754, 0.739, 21.233], [9.59, 5.987, 24.434], [0.389, 0.74, 24.806], [4.574, 3.3, 17.062], [1.754, 4.239, 23.333], [2.867, 9.489, 23.047], [7.702, 3.975, 19.038], [5.589, 5.988, 22.849], [8.741, 9.073, 15.727], [5.447, 1.72, 16.143], [9.339, 9.58, 18.646], [8.447, 0.74, 24.861], [4.341, 9.489, 24.436], [7.004, 0.739, 23.336], [1.285, 5.994, 18.972], [8.032, 0.718, 19.431], [7.85, 7.754, 19.277], [7.584, 1.057, 14.474], [2.864, 2.489, 23.048], [2.868, 5.988, 23.047], [2.608, 0.934, 19.391], [5.637, 0.74, 24.808], [1.753, 0.738, 23.332], [5.424, 5.96, 20.737], [8.299, 5.205, 14.647], [8.116, 9.489, 23.053], [1.755, 7.738, 23.333], [4.01, 2.67, 19.095], [8.446, 7.736, 24.861], [0.388, 7.74, 24.805], [7.003, 4.238, 23.333], [1.433, 4.319, 21.189], [5.357, 2.466, 20.749], [10.493, 2.517, 20.67], [9.44, 4.292, 15.473], [1.754, 9.572, 19.188], [2.174, 0.256, 15.958], [2.12, 1.215, 14.561], [3.219, 9.372, 15.674], [2.819, 7.815, 19.565], [9.481, 0.648, 20.847], [4.243, 9.09, 18.225], [9.46, 7.635, 20.488], [3.896, 5.998, 19.352], [6.793, 0.57, 15.879], [0.446, 5.246, 15.7], [2.806, 4.319, 17.432], [9.017, 7.222, 17.683], [10.119, 2.942, 14.364], [4.83, 8.231, 16.776], [3.486, 6.954, 16.734], [8.767, 3.944, 17.062], [7.85, 0.781, 17.269], [5.848, 9.489, 15.758], [0.496, 10.347, 16.505], [6.727, 4.074, 21.07], [0.21, 9.461, 20.696], [7.039, 5.943, 19.437], [6.207, 7.536, 17.533], [9.814, 8.744, 16.999], [5.381, 7.032, 14.968], [4.879, 5.636, 14.059], [4.647, 4.271, 15.209]]}, "structure_after_r2SCAN": {"cell_angstrom": [10.5, 10.5, 30.0], "elements": "Si O Si O O Si Si O Si O O O O Si O Si O O O O Si O Si O O Si Si Si O O O O Si O O Si O O O Si O O O Si O Si O O O O O O O Si Si O O O O O O O Si Si Si O Si O O Si O O O Hf O O O Hf Hf O Hf O O O O O O O O O O Hf O O O Hf O O O Hf O O O O O Hf O O O Hf O Hf O Hf Hf O Hf O O O O O Hf Hf O Hf Hf O O O Hf O Hf Hf O O Hf O O O Hf O Hf Hf Mo O Mo O O In O O O O Mo O O O O Mo O O O O O O In O O Mo O Mo O", "tags": "00001100011011111111101000011110101011010100110101001100111000000000110012211121221212212221111111212211222122122122121112221111221221122122211111111111111111111111111111111", "positions_angstrom": [[4.75, 7.036, 8.485], [2.42, 5.132, 5.739], [0.911, 1.338, 6.004], [9.968, 1.146, 5.235], [8.211, 0.531, 11.788], [7.243, 5.558, 9.163], [4.015, 5.354, 6.117], [6.361, 6.863, 8.695], [9.177, 10.267, 5.668], [10.246, 7.888, 9.726], [5.536, 0.78, 11.638], [8.077, 5.046, 7.838], [1.835, 3.607, 12.475], [4.156, 0.633, 10.803], [6.123, 4.639, 9.96], [0.228, 7.991, 11.305], [2.793, 4.345, 10.172], [10.101, 6.651, 11.961], [4.525, 0.736, 9.219], [2.083, 8.892, 9.164], [1.622, 4.802, 9.173], [4.184, 5.686, 7.726], [2.957, 8.427, 10.451], [8.884, 2.545, 7.95], [4.571, 6.675, 5.329], [6.017, 2.934, 6.092], [1.333, 4.062, 6.333], [6.975, 1.352, 11.196], [1.848, 7.742, 11.431], [6.473, 5.259, 12.663], [3.552, 9.702, 11.205], [9.097, 10.41, 7.308], [0.326, 3.065, 12.746], [2.568, 8.235, 5.348], [3.069, 1.796, 11.083], [8.727, 3.839, 6.977], [10.323, 9.479, 11.783], [7.048, 1.251, 9.57], [7.56, 3.459, 5.888], [9.709, 5.311, 11.1], [10.188, 4.301, 6.34], [7.043, 2.893, 11.668], [1.618, 2.688, 5.498], [0.97, 7.788, 8.701], [1.695, 6.349, 8.736], [9.769, 0.449, 11.354], [4.386, 8.223, 7.425], [0.112, 1.609, 12.102], [6.209, 0.022, 7.344], [9.851, 0.718, 9.745], [0.701, 8.116, 7.166], [10.209, 9.089, 5.148], [0.186, 4.712, 9.93], [3.047, 3.369, 11.427], [6.171, 10.5, 5.714], [0.667, 1.459, 7.604], [8.327, 5.713, 10.364], [4.529, 3.755, 11.942], [4.115, 7.406, 9.936], [5.818, 1.536, 5.253], [7.659, 10.104, 5.138], [1.819, 3.884, 7.854], [4.148, 8.184, 5.802], [5.887, 1.155, 8.454], [1.2, 8.951, 5.862], [4.926, 4.071, 5.7], [9.696, 1.158, 8.194], [5.078, 9.391, 5.213], [9.697, 4.104, 12.184], [6.041, 4.151, 11.514], [1.77, 10.483, 5.874], [5.759, 2.565, 7.663], [6.016, 3.926, 21.117], [6.14, 2.205, 24.503], [2.14, 9.209, 22.915], [8.378, 1.876, 19.259], [7.619, 3.921, 18.114], [7.332, 9.198, 20.869], [8.806, 7.455, 23.4], [3.293, 7.366, 21.265], [6.143, 5.704, 24.502], [4.997, 0.456, 24.925], [2.771, 7.471, 16.79], [7.439, 7.453, 24.872], [10.874, 2.186, 19.22], [2.142, 5.707, 22.914], [7.391, 9.208, 22.916], [8.617, 7.5, 21.27], [2.187, 3.955, 24.869], [9.916, 2.205, 23.111], [9.919, 5.705, 23.109], [3.593, 5.633, 16.915], [6.156, 7.592, 20.981], [4.32, 5.683, 14.738], [3.182, 2.295, 19.306], [1.954, 5.721, 20.799], [4.925, 0.931, 17.358], [3.332, 0.63, 21.235], [10.247, 3.955, 24.922], [4.558, 4.009, 19.654], [7.388, 2.206, 22.916], [4.999, 7.456, 24.924], [6.026, 0.265, 20.634], [11.204, 4.222, 20.49], [2.137, 2.204, 22.912], [11.392, 2.204, 24.499], [4.996, 3.956, 24.927], [8.63, 9.215, 19.312], [7.438, 3.954, 24.872], [11.395, 9.204, 24.503], [8.565, 0.447, 21.296], [11.391, 5.704, 24.5], [2.19, 0.456, 24.872], [6.34, 2.881, 17.225], [3.555, 3.955, 23.399], [4.669, 9.206, 23.112], [9.42, 3.7, 19.216], [7.391, 5.705, 22.915], [10.779, 8.679, 15.747], [7.387, 1.583, 16.019], [11.187, 9.309, 18.685], [10.249, 0.457, 24.927], [6.142, 9.205, 24.501], [8.805, 0.455, 23.401], [3.098, 5.64, 18.98], [9.848, 0.441, 19.449], [9.67, 7.466, 19.327], [9.459, 0.506, 14.437], [4.666, 2.206, 23.114], [4.669, 5.704, 23.112], [4.404, 0.648, 19.482], [7.439, 0.457, 24.874], [3.555, 0.454, 23.397], [7.189, 5.688, 20.805], [9.907, 5.706, 15.04], [9.917, 9.206, 23.119], [3.557, 7.455, 23.398], [5.75, 2.341, 19.231], [10.248, 7.452, 24.926], [2.189, 7.456, 24.871], [8.804, 3.955, 23.398], [3.235, 4.032, 21.247], [7.141, 2.152, 20.83], [12.278, 2.259, 20.722], [10.743, 4.372, 15.661], [3.556, 9.298, 19.251], [4.082, -0.034, 16.041], [4.024, 0.936, 14.652], [5.054, 9.021, 15.752], [4.597, 7.52, 19.596], [11.295, 0.383, 20.869], [6.091, 8.769, 18.332], [11.282, 7.343, 20.545], [5.669, 5.719, 19.445], [8.643, 0.304, 15.889], [1.929, 4.814, 15.99], [4.612, 3.972, 17.47], [10.894, 6.909, 17.778], [10.695, 3.047, 14.398], [6.657, 7.93, 16.876], [5.429, 6.57, 16.948], [10.105, 3.908, 17.225], [9.714, 0.486, 17.277], [7.662, 9.271, 15.916], [2.434, 10.038, 16.589], [8.516, 3.768, 21.159], [2.011, 9.176, 20.764], [8.83, 5.692, 19.535], [8.1, 7.24, 17.514], [11.733, 8.405, 17.108], [6.929, 6.965, 14.861], [6.047, 5.518, 14.461], [6.518, 4.13, 15.432]]}, "run_times": ["melt and quench of 2 cells with the learned potential PET-MAD, 64 runs (173 atoms): 3,303 to 6,552 s each on 4 vCPUs (AMD EPYC).", "r²SCAN relaxation, 128 runs (173 atoms): 122 to 1,024 s each on 16 vCPUs (AMD EPYC, Intel Xeon).", "HSE06 single point, 3 runs (173 atoms): 577 to 1,211 s each on 16 vCPUs (AMD EPYC, Intel Xeon)."]}